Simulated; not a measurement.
{"series": "OH on the dangling bonds in a stack of SiO₂ on Ge(001)", "what_changes": "the site", "about": "These values are gathered from the members' own records, and the series may have further members that aren't given here. A pair of members is compared in the methods that have both. The methods disagree on it if two put it in opposite orders, each by more than any stated margin, and it's otherwise too close to tell if one is within that margin. Signs are counted likewise. A percentage is null where the mean size is within the margin. Agreement between methods doesn't show that they're right.", "quantities": [{"quantity": "the binding energy against the free atoms or radicals, in eV, with the Fermi level at mid-gap in Ge", "methods_and_checks": ["Plane-wave PAW DFT, with waves that fade out about a cutoff of 510 eV and end at 561, the one k-point (¼, ¼, ¼) and 0.01 eV of Gaussian smearing. The meta-GGA r²SCAN and the screened hybrid HSE06 each relaxed all the atoms, at a fixed lattice. The learned potential PET-MAD proposed the forms. Each defect is in its lowest held charge, and a group such as OH is whole unless a note says otherwise. A layer's band edges are calculated apart, in the same functional on a k-mesh, and lined up by the potential at its inner atoms. They are the bulk material's, and lack a thin layer's confinement, though a monolayer's are those of the lone sheet. A crystal's have r²SCAN's shift from spin–orbit coupling, which nothing else has, and a glass's lie in the tails of its bands. Against 10 measured activation energies of H₂'s reaction with dangling bonds and of the H's loss, with zero-point terms, HSE06 was 0.35 eV off on average (16% of their size). That missed our marks, but beat predicting no change between like cases. The others' mean misses were: HISS 0.36 eV (17%), r²SCAN 0.39 eV (18%). At the Si and Ge of a channel, its barriers counted from H₂ in the gas were on average 0.33 eV too low (21%), and its energies to free an H atom 0.48 eV too high (18%). Some of the measured barriers count from H₂ dissolved in the oxide, which could move that first error by 0.1 eV (6%) either way. Those are all in Si, SiGe, SiC or SiO₂, and no other material's, passivant's or step's energy was checked. r²SCAN's anharmonic X–H stretches were on average 2.6% from 12 measured ones, some of them on free surfaces. That failed our check, as it did no better between like cases than predicting no change. Against 10 measured levels of dangling bonds at Si and SiC under SiO₂, HSE06 was 0.58 eV off on average (28% of the gap). That failed our check, as it did no better between like cases than predicting no change. On Si its +1/0 levels were on average 0.31 eV too low (28%), and its 0/−1 levels 0.13 eV too high (12%). On SiC those of a C adatom over a second-layer C, which may not be the measured centre, were 2.01 eV too high (62%). Against 46 measured levels of main-group defects in bulk crystals, placed in the middle of such stacks' channels, HSE06 gave a value for 43, and was 0.13 eV off on average (7% of the gap). That missed our marks, but beat predicting no change between like cases. Against 24 measured levels of transition metals placed likewise, HSE06 was 0.18 eV off on average (13% of the gap). That passed our check. Against 9 measured levels in insulators, which are less surely assigned, HSE06 gave a value for 7, and was 0.54 eV off on average (8% of the insulator's calculated gap), mostly too low. That missed our marks, but beat predicting no change between like cases. Against 36 measured valence offsets at insulators, HSE06 was 0.73 eV off on average (36% of their size), mostly too low. That missed our marks, but beat predicting no change between like cases. HSE06's isotropic hyperfine couplings were a median of 22% from 9 measured ones. That missed our marks, but beat predicting no change between like cases."], "members": [{"member": "a dangling bond on Ge, backed by three Ge, at H99, 1.0 Å into the Ge from interface 2, Ge(001) under SiO₂", "note": "At mid-gap HSE06 has the charge −1 when bare, and 0 with the passivant. The stack was built round an H atom at this site, so a larger passivant may have less room than one that was there as the insulator grew.", "HSE06": 3.15, "HISS": 3.36, "r²SCAN": 3.22}, {"member": "a dangling bond on Ge, backed by two Ge and one O, at H98, 0.6 Å into the Ge from interface 1, Ge(001) under SiO₂", "note": "At mid-gap HSE06 has the charge −1 when bare, and 0 with the passivant. The stack was built round an H atom at this site, so a larger passivant may have less room than one that was there as the insulator grew.", "HSE06": 3.59, "HISS": 3.86, "r²SCAN": 3.68}, {"member": "a dangling bond on Si, backed by two O and one Ge, at H101, 1.1 Å into the amorphous SiO₂ from interface 2, Ge(001) under SiO₂", "note": "At mid-gap HSE06 has the charge +1 when bare, and 0 with the passivant. The stack was built round an H atom at this site, so a larger passivant may have less room than one that was there as the insulator grew. Bare: In r²SCAN charge 0 lies 0.57 eV lower, by its relaxation alone, once the defect has moved to a site nearby, which isn't counted here.", "HSE06": 4.61, "HISS": 4.77, "r²SCAN": 4.72}], "agreement": {"margin": 0.05, "all methods": {"on_each_member's_sign": {"agree": 3, "disagree": 0}, "on_each_pair's_order": {"agree": 3, "disagree": 0}}, "HISS against HSE06": {"on_each_member's_sign": {"agree": 3, "disagree": 0}, "on_each_pair's_order": {"agree": 3, "disagree": 0}, "mean_difference": 0.213, "mean_absolute_difference_as_percent_of_the_mean_size": 5.6, "mean_absolute_difference_in_changes_between_members_as_percent_of_their_mean_size": 7.5}, "r²SCAN against HSE06": {"on_each_member's_sign": {"agree": 3, "disagree": 0}, "on_each_pair's_order": {"agree": 3, "disagree": 0}, "mean_difference": 0.09, "mean_absolute_difference_as_percent_of_the_mean_size": 2.4, "mean_absolute_difference_in_changes_between_members_as_percent_of_their_mean_size": 2.7}}}, {"quantity": "the energy that passivation takes up, in eV, with atoms exchanged with their elements and the Fermi level at mid-gap in Ge", "methods_and_checks": ["Plane-wave PAW DFT, with waves that fade out about a cutoff of 510 eV and end at 561, the one k-point (¼, ¼, ¼) and 0.01 eV of Gaussian smearing. The meta-GGA r²SCAN and the screened hybrid HSE06 each relaxed all the atoms, at a fixed lattice. The learned potential PET-MAD proposed the forms. Each defect is in its lowest held charge, and a group such as OH is whole unless a note says otherwise. A layer's band edges are calculated apart, in the same functional on a k-mesh, and lined up by the potential at its inner atoms. They are the bulk material's, and lack a thin layer's confinement, though a monolayer's are those of the lone sheet. A crystal's have r²SCAN's shift from spin–orbit coupling, which nothing else has, and a glass's lie in the tails of its bands. Against 10 measured activation energies of H₂'s reaction with dangling bonds and of the H's loss, with zero-point terms, HSE06 was 0.35 eV off on average (16% of their size). That missed our marks, but beat predicting no change between like cases. The others' mean misses were: HISS 0.36 eV (17%), r²SCAN 0.39 eV (18%). At the Si and Ge of a channel, its barriers counted from H₂ in the gas were on average 0.33 eV too low (21%), and its energies to free an H atom 0.48 eV too high (18%). Some of the measured barriers count from H₂ dissolved in the oxide, which could move that first error by 0.1 eV (6%) either way. Those are all in Si, SiGe, SiC or SiO₂, and no other material's, passivant's or step's energy was checked. r²SCAN's anharmonic X–H stretches were on average 2.6% from 12 measured ones, some of them on free surfaces. That failed our check, as it did no better between like cases than predicting no change. Against 10 measured levels of dangling bonds at Si and SiC under SiO₂, HSE06 was 0.58 eV off on average (28% of the gap). That failed our check, as it did no better between like cases than predicting no change. On Si its +1/0 levels were on average 0.31 eV too low (28%), and its 0/−1 levels 0.13 eV too high (12%). On SiC those of a C adatom over a second-layer C, which may not be the measured centre, were 2.01 eV too high (62%). Against 46 measured levels of main-group defects in bulk crystals, placed in the middle of such stacks' channels, HSE06 gave a value for 43, and was 0.13 eV off on average (7% of the gap). That missed our marks, but beat predicting no change between like cases. Against 24 measured levels of transition metals placed likewise, HSE06 was 0.18 eV off on average (13% of the gap). That passed our check. Against 9 measured levels in insulators, which are less surely assigned, HSE06 gave a value for 7, and was 0.54 eV off on average (8% of the insulator's calculated gap), mostly too low. That missed our marks, but beat predicting no change between like cases. Against 36 measured valence offsets at insulators, HSE06 was 0.73 eV off on average (36% of their size), mostly too low. That missed our marks, but beat predicting no change between like cases. HSE06's isotropic hyperfine couplings were a median of 22% from 9 measured ones. That missed our marks, but beat predicting no change between like cases."], "members": [{"member": "a dangling bond on Ge, backed by three Ge, at H99, 1.0 Å into the Ge from interface 2, Ge(001) under SiO₂", "note": "At mid-gap HSE06 has the charge −1 when bare, and 0 with the passivant. The stack was built round an H atom at this site, so a larger passivant may have less room than one that was there as the insulator grew.", "HSE06": -2.76, "HISS": -3.13, "r²SCAN": -2.77}, {"member": "a dangling bond on Ge, backed by two Ge and one O, at H98, 0.6 Å into the Ge from interface 1, Ge(001) under SiO₂", "note": "At mid-gap HSE06 has the charge −1 when bare, and 0 with the passivant. The stack was built round an H atom at this site, so a larger passivant may have less room than one that was there as the insulator grew.", "HSE06": -3.2, "HISS": -3.63, "r²SCAN": -3.23}, {"member": "a dangling bond on Si, backed by two O and one Ge, at H101, 1.1 Å into the amorphous SiO₂ from interface 2, Ge(001) under SiO₂", "note": "At mid-gap HSE06 has the charge +1 when bare, and 0 with the passivant. The stack was built round an H atom at this site, so a larger passivant may have less room than one that was there as the insulator grew. Bare: In r²SCAN charge 0 lies 0.57 eV lower, by its relaxation alone, once the defect has moved to a site nearby, which isn't counted here.", "HSE06": -4.22, "HISS": -4.54, "r²SCAN": -4.27}], "agreement": {"margin": 0.05, "all methods": {"on_each_member's_sign": {"agree": 3, "disagree": 0}, "on_each_pair's_order": {"agree": 3, "disagree": 0}}, "HISS against HSE06": {"on_each_member's_sign": {"agree": 3, "disagree": 0}, "on_each_pair's_order": {"agree": 3, "disagree": 0}, "mean_difference": -0.373, "mean_absolute_difference_as_percent_of_the_mean_size": 11.0, "mean_absolute_difference_in_changes_between_members_as_percent_of_their_mean_size": 7.5}, "r²SCAN against HSE06": {"on_each_member's_sign": {"agree": 3, "disagree": 0}, "on_each_pair's_order": {"agree": 3, "disagree": 0}, "mean_difference": -0.03, "mean_absolute_difference_as_percent_of_the_mean_size": 0.9, "mean_absolute_difference_in_changes_between_members_as_percent_of_their_mean_size": 2.7}}}]}